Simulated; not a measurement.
{"formula": "Ca2Cu9Zn3", "space_group": "C222", "property": "electric field gradients and quadrupole couplings", "method": {"name": "r²SCAN", "program": "dft", "known_error": "In our tests on 74 crystals, 83 quadrupole couplings of various elements lay typically 10% from the measured ones, and within 25% four times in five, though small ones can be far off."}, "caution": "Some of these results are doubtful; see the notes after them.", "values": {"sites": null}, "structure": {"cell": {"a": 4.934, "b": 9.037, "c": 9.05}, "sites": [["Ca", "4k", 0.25, 0.25, 0.2487], ["Cu", "2a", 0, 0, 0], ["Cu", "4k", 0.25, 0.25, 0.5597], ["Cu", "4k", 0.25, 0.25, 0.9415], ["Cu", "8l", 0.2475, 0.0595, 0.752], ["Zn", "2b", 0, 0.5, 0], ["Zn", "2c", 0.5, 0, 0.5], ["Zn", "2d", 0, 0, 0.5]], "relaxed_in": "r²SCAN", "starting_structure": "a guess, made by putting other elements into another crystal's structure, and relaxing or resizing it with learned potentials"}, "ground_state": {"method": "r²SCAN", "program": "dft", "energy_above_hull_meV_per_atom": 51, "magnetic_order": "none"}, "notes_on_the_results": {"notes": ["The gradients are for atoms at rest. Vzz is the tensor's principal value of largest size, in 10²¹ V/m², and η its asymmetry. C_Q is the size of eQVzz/h, for ⁶³Cu, which has spin 3/2 and Q = −220 mb (Stone, IAEA, INDC(NDS)-0833, 2021). A site's number counts its element's sites in the structure's order. None is given as a value, since a gradient at Cu didn't settle.", "The gradient at Cu1 didn't settle, since its Vzz of about −0.12 changes by 0.05 on a coarser mesh of k-points.", "At Cu2, Vzz = +2.82 along c and η = 0.66, so ⁶³Cu has C_Q = 15.0 MHz and its NQR line at 8.02 MHz. A coarser mesh of k-points changes it by 7%.", "At Cu3, Vzz = −3.72 at 46° to its shortest bond (to Cu) and η = 0.76, so ⁶³Cu has C_Q = 19.8 MHz and its NQR line at 10.8 MHz.", "At Cu4, Vzz = −3.05 at 48° to its shortest bond (to Cu) and η = 0.91, so ⁶³Cu has C_Q = 16.2 MHz and its NQR line at 9.15 MHz.", "By Löwdin's projections, Cu2's d orbitals hold 9.80 electrons, and dxy + dx²−y² − (dxz + dyz)/2 − dz² is −0.01, with z along the axis of Vzz; Cu3's d orbitals hold 9.80 electrons, and dxy + dx²−y² − (dxz + dyz)/2 − dz² is +0.01, with z along the axis of Vzz; Cu4's d orbitals hold 9.80 electrons, and dxy + dx²−y² − (dxz + dyz)/2 − dz² is +0.01, with z along the axis of Vzz. These counts move charge from anions to cations, so they compare only between sites with like neighbours, and to about 0.03 electron. A positive imbalance makes Vzz more positive, but uneven p orbitals, which aren't counted, often outweigh it.", "Vzz at other sites: Ca −1.16, Zn1 −1.90, Zn2 +0.48, Zn3 +0.39. Vzz at Zn2 and Zn3 is unsure, since it changes much with the k-points.", "At another element's site that isn't called unsure, a coarser mesh of k-points may change the gradient by up to a quarter, or by 0.04 × 10²¹ V/m² where it is small."]}, "run_times": {"this_property": ["r²SCAN single point with electric field gradients, 2 runs (14 atoms): 28 s (500 k-points) and 73 s (1,080 k-points) on 16 vCPUs (AMD EPYC).", "r²SCAN single point (14 atoms, 500 k-points): 38 s on 16 vCPUs (AMD EPYC).", "Together these used 37 vCPU-minutes."]}}